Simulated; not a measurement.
{"formula": "BaAgAl", "space_group": "C2/m", "property": "plasma frequency and Fermi velocity", "method": {"name": "r²SCAN", "program": "The DFT code and BoltzTraP2 26.3.1", "known_error": "In our tests on 28 metals, its plasma frequencies missed the measured ones by 13% in the median and were mostly too high, most of all in the magnets Fe and FeSn, at 1.7 and 2.6 times the measured."}, "notes": ["BoltzTraP2 interpolated the bands from 314 irreducible k-points. The sums over the Fermi surface are at 300 K, without spin–orbit coupling. The plasma frequency is Drude's, unscreened. All electrons are taken to have one mean free path λ, which isn't calculated. Correlations that make electrons heavier are left out."], "values": {"plasma_frequency_eV": 2.92, "rms_fermi_velocity_1e5_m_per_s": 3.94, "resistivity_times_mean_free_path_1e-16_ohm_m2": 24.2, "lowest_plasma_frequency_eV": 2.32, "highest_plasma_frequency_eV": 3.39, "resistivity_times_mean_free_path_along_best_axis_1e-16_ohm_m2": 19.0, "resistivity_times_mean_free_path_along_worst_axis_1e-16_ohm_m2": 35.3}, "structure": {"cell": {"a": 12.015, "b": 4.563, "c": 7.203, "beta": 117.26}, "sites": [["Ba", "4i", 0.0903, 0, 0.3033], ["Ag", "4i", 0.3821, 0, 0.3029], ["Al", "4i", 0.2457, 0, 0.8921]], "relaxed_in": "r²SCAN", "starting_structure": "a calculated one from the Alexandria database"}, "ground_state": {"method": "r²SCAN", "program": "dft", "energy_above_hull_meV_per_atom": 47, "magnetic_order": "none"}, "notes_on_the_results": {"notes": ["The plasma frequency is 3.39 eV along b, 2.94 at 2° from the normal to the ab plane and 2.32 at 2° from a, with a root mean square of 2.92. On their own k-mesh, these sums have 0.61 states per eV and atom at the Fermi level.", "The resistivity times λ is 19.0 × 10⁻¹⁶ Ω m² along b, 23.1 at 4° from the normal to the ab plane and 35.3 at 4° from a, with a harmonic mean of 24.2."]}, "run_times": {"this_property": ["r²SCAN single point with band energies, 3 runs (6 atoms, 288 k-points): from 8 s (bands at 314 k-points) to 10 s (bands at 320 k-points) on 16 vCPUs (AMD EPYC), summing to 27 s.", "BoltzTraP2, band interpolation and Boltzmann transport, 2 runs (6 atoms, 4 bands): 3 s (119 irreducible k-points) and 4 s (314 irreducible k-points) on 4 vCPUs (AMD EPYC).", "Together these used 7.7 vCPU-minutes."]}}